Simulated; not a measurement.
{"material": "amorphous Hf₅₄Al₂₃Si₂₃ oxynitride with 50% N", "nominal_atomic_percent": {"Al": 9.17, "Hf": 21.53, "N": 30.06, "O": 30.06, "Si": 9.17}, "how_its_cells_were_made": "The learned potential PET-MAD-S 1.6 cooled 6 melts of about 98 atoms (starting temperature 4200 to 4500 K) at 92 to 98 K/ps, with its pressure corrected to DFT's, to 45% of their starting temperature, and then to 300 K in a few ps. VASP, in r²SCAN+rVV10 without spin, then relaxed each glass's atoms and volume at 0 K. Springs kept the hot anions from pairing. So fast a quench leaves more disorder than a real glass has, and the composition may really crystallise or unmix.", "cells": 6, "density": {"method": "The volume that VASP's r²SCAN+rVV10 gave after the learned potential's quench.", "known_error": "It was 4% from the measured density (root mean square) in 45 oxide glasses and dense films.", "g_per_cm3": 7.15}, "thermal_conductivity": {"method": "Calculated by the harmonic theory of Allen and Feldman, in r²SCAN+rVV10 without spin, by our plane-wave PAW DFT code. That relaxed each cell's atoms again at its volume, to 0.003 eV/Å, and found its force constants by perturbation theory, at 500 eV and Γ. They were interpolated to 4×4×4 wavevectors, with the long-ranged forces of the Born charges. A mode's diffusivity sums its couplings to the others by the heat flux, and we gave that sum's delta function a Gaussian's standard deviation of 1.4 to 1.5 meV, which is four spacings of the lower half of the modes. The modes have Bose–Einstein statistics, and the structure is frozen at every temperature. Anharmonicity, the long free paths of sound waves, any electrons' heat and a film's interfaces are left out.", "known_error": "It usually reads low, and it failed its check on films. For about 55 bulk oxide glasses at room temperature, it gave a median 0.8 of the measured value, and 0.65 to 1.1 for eight in ten. About a quarter of those were measured as diffusivities, which we multiplied by our own heat capacities. For 19 oxide and nitride films the median was 0.8 too, but that range was 0.5 to 1.6, and it predicted the changes between one laboratory's films no better than assuming none. In–Zn and In–Ga–Zn oxides read 0.45 to 0.75, and no oxide of Hf or Zr could be checked. Other temperatures are nearly unchecked, and the cold values can be much lower still, as Si₃N₄'s was at 100 K.", "numerical_tests": "In tests on three to fourteen oxide cells each, other k-points, a higher cutoff or HSE06 moved the value at 300 K by under 2%. Twice the atoms moved Al₂O₃'s by 2%, and SiO₂'s by −1 ± 8%. VASP's force constants, with our own sum, agreed within 3% in two cells.", "at_300_k_w_per_m_k": 0.74, "its_standard_error_over_the_cells": 0.02, "by_cell_at_300_k_w_per_m_k": {"1": 0.739, "2": 0.748, "3": 0.776, "4": 0.787, "5": 0.644, "6": 0.743}, "thermal_diffusivity_at_300_k_mm2_per_s": 0.317, "by_temperature_w_per_m_k": {"100 K": 0.331, "150 K": 0.472, "200 K": 0.585, "250 K": 0.673, "300 K": 0.74, "400 K": 0.827, "500 K": 0.879, "600 K": 0.911}}, "minimum_thermal_conductivity": {"method": "Cahill and Pohl's formula, for comparison, with the speeds of sound from Voigt's averages of VASP's r²SCAN+rVV10 elastic constants. For those a learned potential proposed how the ions follow a strain.", "known_error": "For about 75 oxides and nitrides, the value at 300 K was a median 1.0 times the measured one, and 0.7 to 1.6 for eight in ten. Such cells' Young's moduli average about a fifth under the measured ones, so the speeds are probably a tenth low.", "longitudinal_and_transverse_speeds_km_per_s": [5.44, 2.96], "at_300_k_w_per_m_k": 1.0, "at_high_temperature_w_per_m_k": 1.2}, "thermodynamics": {"method": "Our harmonic sums over the same r²SCAN+rVV10 modes of our DFT code, at constant volume.", "known_error": "They weren't checked against measurements. They leave out anharmonicity, expansion, the glass transition and the configurational entropy.", "heat_capacity_j_per_g_k": {"100 K": 0.124, "150 K": 0.189, "200 K": 0.245, "250 K": 0.29, "300 K": 0.326, "400 K": 0.375, "500 K": 0.405, "600 K": 0.423}, "vibrational_entropy_at_300_k_j_per_k_and_mole_of_atoms": 17.1, "zero_point_energy_mev_per_atom": 82.4}, "vibrations": {"method": "Our sums over the same harmonic r²SCAN+rVV10 modes and Allen–Feldman diffusivities of our DFT code, with the cells pooled. A participation ratio is 1 where all atoms share a mode's energy equally.", "known_error": "They weren't checked against measurements. In four cells of various glasses, VASP's wavenumbers agreed within about 5 cm⁻¹ (root mean square). So small a cell describes the lowest band poorly, and overstates a localised mode's participation ratio.", "columns": ["per cent of the modes", "their mean diffusivity in mm²/s", "per cent of the conductivity at 300 K", "their mean participation ratio at Γ", "per cent of the infrared intensity at Γ, by the Born charges of every cell"], "by_wavenumber_per_cm": {"0 to 100": [8.0, 0.522, 19.0, 0.17, 0.7], "100 to 200": [15.5, 0.322, 22.0, 0.24, 3.4], "200 to 300": [12.4, 0.295, 14.9, 0.34, 8.4], "300 to 400": [12.4, 0.302, 13.6, 0.35, 11.0], "400 to 500": [12.4, 0.3, 11.8, 0.34, 14.9], "500 to 600": [11.3, 0.28, 8.4, 0.31, 17.4], "600 to 700": [8.4, 0.269, 5.0, 0.27, 13.9], "700 to 800": [7.4, 0.228, 2.9, 0.21, 10.5], "800 to 900": [6.1, 0.176, 1.5, 0.14, 8.5], "900 to 1000": [4.2, 0.149, 0.6, 0.09, 7.5], "1000 to 1100": [1.7, 0.125, 0.2, 0.05, 3.2], "1100 to 1200": [0.3, 0.037, 0.0, 0.02, 0.8]}}, "dielectric_response": {"method": "Perturbation theory in r²SCAN+rVV10 by our DFT code, on a shifted 2×2×2 mesh, with the ions' part from the harmonic modes at Γ. One soft mode can dominate that part in a cell, so these are medians over every cell.", "known_error": "These weren't themselves checked against measurements. In 356 oxide cells both constants were a median 2% above those of a method in VASP, whose static constant erred by about 25% against measured oxides. That one was 1.6 to 1.8 times too high for five of nine films with much La or Zr, and only 0.4 to 0.6 of the four highest measured constants, those of Nb₂O₅, SrTa₂O₆, LaLuO₃ and a bismuth borate.", "electronic_dielectric_constant": 4.78, "static_dielectric_constant": 16.8, "mean_born_charges_e": {"Al": 2.89, "Hf": 4.69, "N": -2.83, "O": -2.41, "Si": 3.32}}, "run_times": ["r²SCAN+rVV10 relaxation, perturbation theory with a field and Allen–Feldman sums in our DFT code, 6 runs (95 to 100 atoms): 550 to 644 s each on 16 vCPUs (AMD EPYC)."]}